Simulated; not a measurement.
{"formula": "La2PuTaN5", "space_group": "Cmc2_1", "property": "magnetic ground state among collinear orders", "method": {"name": "r²SCAN", "program": "dft", "known_error": "On compounds of Ce, Yb and the actinides in our tests, it told rightly whether a magnet has a net moment or is an antiferromagnet in 29 of 41, and gave moments to 30 of 43 that have no magnetic order."}, "notes": ["The moments are spins alone, and a site's is that within a sphere whose radius is about 0.4 of its atom's shortest bond.", "A label such as N2 counts that element's sites, in the structure's order.", "The values with spin–orbit coupling rest on a further run, with no atom moved and the spins started along c. All the others leave it out. A small change in an actinide's spin doesn't show that the coupling matters little.", "A partly filled 5f shell has several states in r²SCAN, and a calculation can end in one that is up to 0.1 eV per atom above the lowest, with another gap and another ranking of the magnetic orders.", "The moments on plutonium are the spins alone, without the orbital moment, which opposes the spin and is usually as large or larger. The real moments on plutonium, and their order, may be quite different, or they may vanish.", "r²SCAN puts the filled 5f levels of plutonium too high and the empty ones too low, so the real gap may be much wider than r²SCAN's."], "caution": "Some of these results are doubtful; see the notes after them.", "structure": {"cell": {"a": 3.559, "b": 14.358, "c": 10.856}, "sites": [["La", "4a", 0, 0.1127, 0], ["La", "4a", 0, 0.1408, 0.4174], ["Pu", "4a", 0, 0.2155, 0.6962], ["Ta", "4a", 0, 0.4889, 0.2312], ["N", "4a", 0, 0.0507, 0.664], ["N", "4a", 0, 0.2815, 0.0557], ["N", "4a", 0, 0.3043, 0.3252], ["N", "4a", 0, 0.3816, 0.6831], ["N", "4a", 0, 0.4933, 0.9061]], "relaxed_in": "r²SCAN", "starting_structure": "a calculated one from the Alexandria database"}, "values": {"magnetic_order": "ferromagnetic", "kind_of_order_is_decided_in_this_method": true, "net_moment_μB_per_formula_unit": 4.0, "magnetisation_T": 0.34, "site_moments_μB": {"Pu": 3.63, "N2": -0.13, "N3": -0.15}, "with_spin_orbit": {"sizes_of_spin_moments_μB": {"Pu": 3.41, "N": {"from": 0.01, "to": 0.13}}, "net_spin_moment_μB_per_formula_unit": 3.84}, "without_it_on_the_same_k_points": {"sizes_of_spin_moments_μB": {"Pu": 3.63, "N": {"from": 0.01, "to": 0.15}}, "net_spin_moment_μB_per_formula_unit": 4.0}, "list_of_orders": [{"order": "parallel spins", "energy_meV_per_magnetic_atom": 0}, {"order": "spins opposed in none of the Pu–Pu pairs at 3.56 Å, half at 5.80 Å and none at 7.40 Å", "energy_meV_per_magnetic_atom": 3.1}, {"order": "spins opposed in none of the Pu–Pu pairs at 3.56 Å, none at 5.80 Å and all at 7.40 Å", "energy_meV_per_magnetic_atom": 3.4}, {"order": "spins opposed in none of the Pu–Pu pairs at 3.56 Å, all at 5.80 Å and none at 7.40 Å", "energy_meV_per_magnetic_atom": 6.0}, {"order": "spins opposed in all of the Pu–Pu pairs at 3.56 Å, half at 5.80 Å and half at 7.40 Å", "energy_meV_per_magnetic_atom": 91}]}, "ground_state": {"method": "r²SCAN", "program": "dft", "energy_above_hull_meV_per_atom": 22}, "notes_on_the_results": {"notes": ["By their coarse meshes of k-points, the list's energies can be several meV off.", "This is the lowest state found from nine collinear starts. The list's distances and energies, per Pu, are from rougher runs with fewer k-points, on the structure relaxed from parallel spins. With the full k-points, and relaxed only where that promised a gain, the best other state lies 3.1 meV per Pu higher. The list leaves out further states, from +6.3 up."]}}